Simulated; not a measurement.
{"formula": "BaSr7Ti8O24", "space_group": "Pm-3m", "property": "relaxed structure and formation energy", "method": {"name": "r²SCAN", "program": "dft", "known_error": "On oxides and halides in our tests, it missed measured formation enthalpies by 0.07 eV per atom and volumes by 1% on average. Its competing phases and elements may have used one too. Put on one zero, their energies agreed within 0.13 meV per atom in nine of ten, but about one magnetic run in fifty ended in another state."}, "notes": ["A learned potential took the relaxation's first steps, and DFT finished it. No distortion of lower symmetry was looked for, except any that an order of spins or orbitals brings, so the crystal may be unstable against one.", "The hull is built from a list of measured and predicted phases of these elements, in the same method. Most of those were relaxed by a learned potential and then loosely by DFT, which in a few left the potential's cell as it was.", "In our tests the cohesive energies of 22 transition metals missed by 0.4 eV per atom on average, and a compound carries its elements' errors in proportion.", "A label such as Sr1 counts that element's sites, in the structure's order.", "The formation energy is relative to bcc Ba, fcc Sr (ferromagnetic in r²SCAN, unlike the real metal; the moments lower that metal by about 8 meV per Sr atom), ω-Ti (lower in r²SCAN than its usual form) and O₂ molecules.", "Our list of phases has no other structure of this formula, so none was compared.", "The relaxed crystal is itself among the listed phases, one from the Materials Project.", "The gap in r²SCAN is typically 20 to 30% too narrow, by our tests."], "caution": "Some of these results are doubtful; see the notes after them.", "values": {"formation_energy_eV_per_atom": -3.445, "energy_above_hull_meV_per_atom": 3, "cohesive_energy_eV_per_atom": 6.45, "band_gap_eV": 2.25, "density_g_per_cm3": 5.24, "volume_Å3_per_atom": 12.03, "magnetic_order": "none", "dimensions_of_bonding": 3, "is_polar": false, "nearest_neighbours_Å": {"Ti–O": 1.95, "Sr–O": 2.73, "Ba–O": 2.81}, "neighbours": {"Ba": "12 O at 2.81 Å [BaO₁₂ cuboctahedron]", "Sr1, Sr2 and Sr3": "12 O at 2.73 to 2.78 Å [SrO₁₂ cuboctahedron]", "Ti": "6 O (3 at 1.95 and 3 at 1.97 Å) [TiO₆ octahedron]", "O1": "2 Ti at 1.97 Å (179° apart), 3 Sr (1 at 2.73 and 2 at 2.77 Å) and 1 Ba at 2.81 Å", "O2": "2 Ti at 1.95 Å (180° apart) and 4 Sr (1 at 2.76, 2 at 2.77 and 1 at 2.78 Å)"}, "shortest_distances_of_other_pairs_Å": {"Sr–Ti": 3.38, "Ba–Ti": 3.41, "Ti–Ti": 3.9, "Ba–Sr": 3.92, "Sr–Sr": 3.92}, "lowest_mixture_of_other_formulas": [{"formula": "SrTiO3", "space_group": "I4/mcm", "share_of_atoms": 0.875, "formation_energy_eV_per_atom": -3.454, "structure_is_from": "the Materials Project"}, {"formula": "BaTiO3", "space_group": "R3m", "share_of_atoms": 0.125, "formation_energy_eV_per_atom": -3.408, "structure_is_from": "the Materials Project"}], "energy_above_that_mixture_meV_per_atom": 3}, "structure": {"cell": {"a": 7.836}, "sites": [["Ba", "1a", 0, 0, 0], ["Sr", "1b", 0.5, 0.5, 0.5], ["Sr", "3c", 0, 0.5, 0.5], ["Sr", "3d", 0.5, 0, 0], ["Ti", "8g", 0.2513, 0.2513, 0.2513], ["O", "12i", 0, 0.2532, 0.2532], ["O", "12j", 0.5, 0.2513, 0.2513]], "relaxed_in": "r²SCAN", "before_relaxation": {"source": "a calculated one from the Materials Project", "space_group": "Pm-3m", "cell": {"a": 7.916}, "sites": [["Ba", "1a", 0, 0, 0], ["Sr", "1b", 0.5, 0.5, 0.5], ["Sr", "3c", 0, 0.5, 0.5], ["Sr", "3d", 0.5, 0, 0], ["Ti", "8g", 0.2513, 0.2513, 0.2513], ["O", "12i", 0, 0.2537, 0.2537], ["O", "12j", 0.5, 0.2509, 0.2509]]}}, "notes_on_the_results": {"notes": ["Through its 12 O, Ba shares faces with 6 Sr and 8 Ti, and corners with 12 Sr. Through its 12 O, Sr1 shares faces with 6 Sr and 8 Ti, and corners with 12 Sr. Through its 12 O, Sr2 shares faces with 6 Sr and 8 Ti, and corners with 4 Ba and 8 Sr. Through its 12 O, Sr3 shares faces with 2 Ba, 4 Sr and 8 Ti, and corners with 12 Sr. Through its 6 O, Ti shares faces with 1 Ba and 7 Sr, and corners with 6 Ti (Ti–O–Ti 179 to 180°).", "No moments survive from a start with parallel spins.", "Whether the band gap is direct is left open, since the calculated cell is nearly 8 copies of a smaller one, whose bands it folds together."]}, "run_times": {"relaxation_and_ground_state": ["The learned potential PET-MAD, first guess at the structure, which DFT may not use (40 atoms): 15 s on 4 vCPUs (AMD EPYC).", "r²SCAN single point (40 atoms, 3×3×3 k-mesh, spin-polarised): 25 s on 4 vCPUs (AMD EPYC).", "r²SCAN single point (40 atoms, 5×5×5 k-mesh): 10 s on 16 vCPUs (AMD EPYC).", "r²SCAN relaxation (40 atoms, 3×3×3 k-mesh, 4 steps): 10 s on 16 vCPUs (AMD EPYC).", "r²SCAN single point with band energies (40 atoms, 3×3×3 k-mesh, bands at 18 k-points): 12 s on 16 vCPUs (AMD EPYC).", "r²SCAN single point with band energies (40 atoms, 3×3×3 k-mesh, bands at 2 k-points): 15 s on 4 vCPUs (AMD EPYC).", "Together these used 12 vCPU-minutes."]}}